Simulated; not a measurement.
{"formula": "CoIr2Te6", "space_group": "C2/m", "property": "magnetocrystalline anisotropy and orbital moments", "method": {"name": "r²SCAN with spin–orbit coupling, in the projected form, by second variation, summed by tetrahedra", "program": "dft", "known_error": "On 20 ferromagnetic metals in our tests, given their measured structures and orders, it had the measured easy direction for 16 and the anisotropy constant within a factor of two for 10, but another order can reverse its sign. r²SCAN has no unique form for spins that can tilt. On 60 random magnets with small cells, in the DFT code but with smearing, older PAW data and coarser k-meshes, the spin–orbit part in its multicollinear form, which we trust less, differed from the projected form's by a median of 21%, and had the other sign for 6. In the projected form, second variation came within 10% of self-consistent runs for 56 of the 58 of those that had both."}, "notes": ["With so heavy an element, second variation can be a third off a self-consistent result.", "The anisotropy is for 0 K, and includes the dipolar energy. We haven't tested the orbital moments against measurements.", "An element's sites are numbered as they come in the structure.", "The remaining notes are on the crystal's structure and ground state.", "r²SCAN can give a metal moments that are too large, or that the real one lacks, and can choose the wrong order."], "caution": "The crystal's structure or ground state is in some doubt; see the notes after the results.", "structure": {"cell": {"a": 19.839, "b": 3.99, "c": 5.371, "beta": 90.3}, "sites": [["Co", "2a", 0, 0, 0], ["Ir", "4i", 0.3416, 0, 0.5115], ["Te", "4i", 0.1173, 0, 0.2055], ["Te", "4i", 0.2177, 0, 0.738], ["Te", "4i", 0.4574, 0, 0.2779]], "relaxed_in": "r²SCAN", "starting_structure": "a calculated one, made by putting other elements into a structure from the Materials Project or the Crystallography Open Database and relaxing it with the learned potential PET-OMat"}, "values": {"anisotropy_constant_MJ_per_m3": 0.49, "anisotropy_energy_meV_per_magnetic_atom": 0.65, "easy_axis": "[1 0 0.89]", "hard_axis": "[−0.06 0 1]", "direction_is_clear_of_the_k_point_error": true, "orbital_moments_μB": {"spins along [1 0 0.89]": {"Co": 0.067, "Ir": 0.001, "Te1": 0.003, "Te3": 0.013}, "spins along b": {"Co": 0.064, "Ir": 0.007, "Te1": 0.011, "Te3": 0.005}}}, "ground_state": {"method": "r²SCAN", "program": "dft", "energy_above_hull_meV_per_atom": 12, "magnetic_order": "ferromagnetic", "kind_of_order_is_decided_in_this_method": false}, "notes_on_the_results": {"notes": ["Spin–orbit coupling is added to the collinear state by second variation. In r²SCAN the spin moments within atomic spheres are Co 0.94, Te1 −0.04 μB.", "The easiest direction is [1 0 0.89]. Spins along b cost 0.65 meV per magnetic atom more, and along [−0.06 0 1], the hardest, 0.81. The barrier between the first two is K = 0.49 MJ/m³, to within about 0.05 from the k-points and how they are summed.", "In meV per magnetic atom, the energy along b less that along [1 0 0.89] is made of +0.63 from spin–orbit coupling in second variation with smearing, +0.02 from removing the smearing and +0.00 from the dipolar fields between the atoms (without a sample's shape). Half the change in each element's spin–orbit energy is Co −0.12, Ir +0.39, Te +0.41. That splits what two elements cause together equally between them, and would add up to the first part if second order were exact.", "Orbital moments are means over a site's atoms, projected on orthogonalised (Löwdin) atomic orbitals, in second variation, and positive where parallel to the atom's spin.", "The dipolar part is summed over the spin density of the run without spin–orbit coupling. It leaves out each atom's field on itself, taking an atom to be all the points that lie nearest to it.", "In its projected form, r²SCAN sees the spin density only along the direction that is being tested, so a tilt of the spins away from that direction has no exchange field.", "The finest k-mesh has 1,600 points. The directions' energies are summed on it by tetrahedra, which have no smearing but converge more slowly with the k-mesh. The density, the spin and orbital moments and the elements' shares have a Gaussian smearing of 0.1 eV. The PAW data and the cutoff, of 627 eV, are the defaults of the DFT code.", "The remaining notes are on the crystal's structure and ground state.", "The magnetic order is undecided, since the lowest states are too close to rank with confidence."]}, "run_times": {"this_property": ["r²SCAN single point (9 atoms, 200 k-points, spin-polarised): 33 s on 8 vCPUs (Intel Xeon).", "NumPy and SciPy, dipolar sum over the spin density: 5 s on 8 vCPUs (Intel Xeon).", "r²SCAN single point with force-theorem magnetic anisotropy, continued from the converged state (9 atoms, 200 k-points, 1,600-point k-mesh for the non-self-consistent bands, spin-polarised): 4.3 min on 8 vCPUs (Intel Xeon).", "Together these used 39 vCPU-minutes."]}}